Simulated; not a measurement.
{"formula": "LaRhBi", "space_group": "Pnma", "property": "plasma frequency and Fermi velocity", "method": {"name": "r²SCAN", "program": "The DFT code and BoltzTraP2 26.3.1", "known_error": "In our tests on 28 metals, its plasma frequencies missed the measured ones by 13% in the median and were mostly too high, most of all in the magnets Fe and FeSn, at 1.7 and 2.6 times the measured."}, "notes": ["BoltzTraP2 interpolated the bands from 2142 irreducible k-points. The sums over the Fermi surface are at 300 K, without spin–orbit coupling. The plasma frequency is Drude's, unscreened. All electrons are taken to have one mean free path λ, which isn't calculated. Correlations that make electrons heavier are left out."], "structure": {"cell": {"a": 7.64, "b": 4.839, "c": 8.024}, "sites": [["La", "4c", 0.0198, 0.25, 0.1969], ["Rh", "4c", 0.2934, 0.25, 0.9226], ["Bi", "4c", 0.1811, 0.25, 0.5912]], "relaxed_in": "r²SCAN", "starting_structure": "a calculated one from the Alexandria database"}, "values": {"plasma_frequency_eV": 2.91, "rms_fermi_velocity_1e5_m_per_s": 2.94, "resistivity_times_mean_free_path_1e-16_ohm_m2": 18.5, "lowest_plasma_frequency_eV": 2.7, "highest_plasma_frequency_eV": 3.1, "resistivity_times_mean_free_path_along_best_axis_1e-16_ohm_m2": 15.8, "resistivity_times_mean_free_path_along_worst_axis_1e-16_ohm_m2": 21.7}, "ground_state": {"method": "r²SCAN", "program": "dft", "energy_above_hull_meV_per_atom": 36, "magnetic_order": "none"}, "notes_on_the_results": {"notes": ["The plasma frequency is 3.10 eV along b, 2.92 along c and 2.70 along a, with a root mean square of 2.91. On their own k-mesh, these sums have 0.93 states per eV and atom at the Fermi level.", "The resistivity times λ is 15.8 × 10⁻¹⁶ Ω m² along b, 19.0 along c and 21.7 along a, with a harmonic mean of 18.5.", "The remaining notes are on the crystal's structure and ground state.", "Another structure of this formula, one built by analogy with a form of TbRhBi, in space group P-62m, lies 7 meV per atom below the crystal."]}, "run_times": {"this_property": ["r²SCAN single point with band energies, 10 runs (12 atoms, 160 k-points): from 13 s (bands at 54 k-points) to 90 s (bands at 1,071 k-points) on 16 vCPUs, summing to 6.1 min.", "BoltzTraP2, band interpolation and Boltzmann transport, 5 runs (12 atoms, 7 bands): from 2 s (54 irreducible k-points) to 23 s (2,142 irreducible k-points) on 4 vCPUs (AMD EPYC), summing to 36 s.", "Together these used 1.7 vCPU-hours."]}}